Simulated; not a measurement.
{"formula": "Mg3Hf2TiN6", "space_group": "C2/m", "property": "refractive index and optical absorption", "method": {"name": "r²SCAN by independent particles, moved to HSE06's gap, without excitons, local fields, phonons or spin–orbit coupling", "program": "dft", "known_error": "In our tests on 54 crystals with direct gaps over 1.2 eV, it missed the refractive index measured below the gap by 3% on average, while Abbe numbers were about a quarter too high, and absorption near the edge was often only half the measured."}, "notes": ["The onsets share the error of HSE06's gap. In our tests on 150 semiconductors to which it gave 1 to 4 eV, HSE06 missed the measured gap by 0.3 eV on average, and was up to about 1 eV too narrow in ionic ones."], "caution": "Some of these results are doubtful; see the notes after them.", "structure": {"cell": {"a": 13.595, "b": 3.129, "c": 6.229, "beta": 102.96}, "sites": [["Mg", "2a", 0, 0, 0], ["Mg", "4i", 0.3371, 0, 0.6676], ["Hf", "4i", 0.3352, 0, 0.172], ["Ti", "2c", 0, 0, 0.5], ["N", "4i", 0.1592, 0, 0.5844], ["N", "4i", 0.1681, 0, 0.0772], ["N", "4i", 0.498, 0, 0.2674]], "relaxed_in": "r²SCAN", "starting_structure": "a calculated one from the Alexandria database"}, "values": {"refractive_index_at_long_wavelengths": 2.74, "electronic_permittivity": 7.48, "refractive_index_at_589_nm": 2.99, "refractive_index_at_589_nm_by_polarisation": {"at 34° from c": 2.74, "at 47° from a": 3.1, "along b": 3.11}, "birefringence_at_long_wavelengths": 0.277, "birefringence_at_589_nm": 0.372, "abbe_number": null, "onset_of_direct_absorption_at_1_per_μm_eV": 2.71, "onset_above_band_gap_eV": 0.96, "onset_of_direct_absorption_at_10_per_μm_eV": 3.17, "direct_absorption_at_589_nm_per_μm": 0.32, "efficiency_of_an_ideal_solar_cell_0.5_μm_thick_by_direct_absorption_percent": 10.1}, "ground_state": {"method": "r²SCAN", "program": "dft", "energy_above_hull_meV_per_atom": 25, "magnetic_order": "none"}, "notes_on_the_results": {"notes": ["Every transition is moved up by 0.73 eV, which makes the least direct gap 1.97 eV, as in HSE06. The band gap in HSE06 is 1.75 eV, and without phonons nothing is absorbed between the two.", "The transition across r²SCAN's least direct gap, at Γ, is weak: its Kane energy 2|p|²/m is 0.13 eV, as a mean over polarisations. That is summed over the 2 transitions within about 0.03 eV of the lowest. The first transition at that point whose mean Kane energy is 1 eV or more lies 1.07 eV higher.", "Direct absorption that is under 1 per μm, but can still matter in a thick piece, begins at the least direct gap of 1.97 eV.", "Some polarisation reaches 1 per μm at 2.42 eV, and at 3.07 eV all of them do, a spread of 0.65 eV. The first polarisation lies along b and the last at 36° from a, 90° apart.", "Up to 9 eV, the mean ε₂, smoothed by 0.1 eV, has peaks of 11 at 3.6 eV, 7.1 at 5.8 eV and 6.3 at 7.5 eV.", "Light of 589 nm lies above the direct gap, so the index there is the real part of a complex one, which we haven't tested and which can change fast with the wavelength. The mean index rises by 0.2344 from 656 to 486 nm, for an Abbe number of 8.5, which doesn't count, since the crystal absorbs at or near those wavelengths.", "Sunlight (AM1.5G) offers 21.0 mA/cm² above the band gap of 1.75 eV, of which a film 500 nm thick on a mirror, with no reflection at its front, absorbs 7.7 by direct transitions. With only the radiative loss of a perfect absorber with that gap, a film's efficiency would be 10.1%.", "The remaining notes are on the crystal's structure and ground state.", "At its size, the gap in r²SCAN is typically 20 to 40% too narrow, by our tests, and can be under half the real one."]}, "run_times": {"this_property": ["HSE06 single point with band energies (12 atoms, 135 k-points, bands at 5 k-points): 32 s on 16 vCPUs (AMD EPYC).", "r²SCAN single point with independent-particle optics, 2 runs (12 atoms, 144 k-points): 20 s (1 k-point for the optics, 31 empty bands) and 9.7 min (47 empty bands, k·p interpolation between the k-points) on 4 vCPUs (AMD EPYC).", "Together these used 49 vCPU-minutes."]}}